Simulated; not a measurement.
{"formula": "SrCa2InO", "space_group": "P4/mmm", "property": "orbital make-up of the electronic states", "method": {"name": "r²SCAN+rVV10, with Löwdin's projections of the states", "program": "our DFT code", "known_error": "In our tests on 61 crystals, our DFT code and VASP agreed within 0.05 eV on a centre and 1 point on a share nine times in ten, but another choice of orbitals often changes a share by 10 to 60% of itself, and typically moves a centre by 0.1 eV, or by 0.3 for an early metal's d and 0.7 for a metal's p."}, "notes": ["Our DFT code projects the states on free atoms' orbitals, made orthogonal by Löwdin's method, and our own script averages over energy, so counts and shares are approximate.", "A shell's centre is the mean energy of the middle 80% of its filled states, over all its element's atoms, and its marks are the means around their 10% and 90% points. Its count includes its share of the bonds, so a formally empty shell has one too.", "What a shell has below the lowest energy that is counted, as in the 2s bands of N, O and F, is left out, so its count can be short.", "Energies are from the Fermi level, and states are counted down to −12 eV, or −17 for In 5s. A shell may have gaps between its marks, so its centre is a mean and needn't be a level. Weight in a distant band can pull a mark far out, and the centre too.", "Densities of states are of both spins, and are converged to about 5%, except beside narrow peaks and in dips. Those at the Fermi level are averaged over about 0.1 eV, so beside a steep edge they take in its tail.", "The rest of the states lies in shells that aren't named, such as most elements' outer s, or in no orbital, as between the atoms. Most metals' empty p shells aren't projected on, so their neighbours' counts and shares take in part of that weight.", "The empty d shells of Sr and Ca are projected on for the shares, and not for the counts.", "The d shells of Sr and Ca are wide enough to take in part of the neighbours' states, so their weight at the Fermi level can be too high.", "These states are calculated without spin–orbit coupling, which would split In 5p."], "caution": "The crystal's structure or ground state is in some doubt; see the notes after the results.", "values": {"filled_shells": {"In 5s": {"electrons_per_atom": 1.6, "centre_eV": -5.1, "lower_mark_eV": -5.7, "upper_mark_eV": -3.7}, "In 5p": {"electrons_per_atom": 3.6, "centre_eV": -0.87, "lower_mark_eV": -1.8, "upper_mark_eV": -0.2}, "O 2p": {"electrons_per_atom": 5.4, "centre_eV": -4.33, "lower_mark_eV": -4.9, "upper_mark_eV": -3.9}}, "states_at_the_fermi_level_per_eV_per_atom": 0.5, "mean_states_per_eV_per_atom_in_ranges_from_the_fermi_level": {"−1.5 to 0 eV": 0.54, "−0.3 to 0 eV": 0.57, "0 to 0.3 eV": 0.43, "0 to 1.5 eV": 0.19}, "shares_at_the_fermi_level_percent": {"In 5p": 46, "Sr 4d": 26, "Ca 3d": 23, "In 5s": 1, "the rest": 4}, "states_at_the_fermi_level_per_eV_per_atom_of_its_element": {"Sr 4d": 0.66, "Ca 3d": 0.28, "In 5s": 0.014, "In 5p": 1.15, "O 2p": 0.01}}, "structure": {"cell": {"a": 4.834, "c": 5.219}, "sites": [["Sr", "1a", 0, 0, 0], ["Ca", "2e", 0, 0.5, 0.5], ["In", "1c", 0.5, 0.5, 0], ["O", "1b", 0, 0, 0.5]], "relaxed_in": "r²SCAN+rVV10", "starting_structure": "a calculated one from the Alexandria database"}, "ground_state": {"method": "r²SCAN+rVV10", "program": "our DFT code", "energy_above_hull_meV_per_atom": 36, "magnetic_order": "antiferromagnetic", "kind_of_order_is_decided_in_this_method": false}, "notes_on_the_results": {"notes": ["Within 1.5 eV of the Fermi level the density of states, per eV and atom and averaged over about 0.1 eV, is highest (0.70) at −0.35 eV. It stays above half of that from −1.68 to +0.23 eV, which reaches beyond those 1.5 eV. Within 1.5 eV of the Fermi level it is lowest (0.031) at +0.85 eV.", "The remaining notes are on the crystal's structure and ground state.", "The magnetic order is undecided, since the lowest states are too close to rank with confidence. Only some starts reach its moments, and DFT often gives such a metal moments that the real one lacks, so this one's may not be real."]}, "run_times": {"this_property": ["Our DFT code, r²SCAN+rVV10 single point with density of states, 6 runs (10 atoms, 1,372-point k-mesh for the density of states, spin-polarised): from 32 s (256 k-points) to 34 s (605 k-points) on 16 vCPUs (AMD EPYC), summing to 3.3 min.", "Of these, the runs added for the analysis of the shells (methods run: r²SCAN+rVV10) used 26 vCPU-minutes.", "Of these, the runs added for the analysis of the Fermi level (methods run: r²SCAN+rVV10) used 27 vCPU-minutes.", "A calculation may also rest on runs that weren't added for it."]}}